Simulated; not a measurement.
{"property": "hyperfine couplings of a paramagnetic defect, as ESR and ENDOR would see them", "host": "wurtzite AlN", "formula": "AlN", "defect": "a vacancy of N next to an interstitial H", "symbol": "v_N–H_i", "charge": 1, "spin_S": "1/2", "method": "Every coupling is calculated by DFT, and not measured, in the plane-wave PAW program VASP 6.6.1 (a patched build), with the tensors as in Szász, Hornos, Marsman and Gali (Phys. Rev. B 88, 075202). Each is under its method's name: the screened hybrid HSE06; DD-PBE0, an unscreened hybrid with a share of 1/ε∞ = 0.236 of exact exchange (with ε∞ from r²SCAN in our DFT code); the meta-GGA r²SCAN; or the GGA PBEsol. With less exact exchange a trapped carrier tends to spread further. The cell has 160 sites, on r²SCAN's lattice from our DFT code, with the Γ point alone, a cutoff of 400 eV and the PAW files Al_GW, H and N. The starting structure and the spin came from an earlier search over sites, shapes and spins, in r²SCAN and HSE06 in our DFT code. HSE06 relaxed it at that spin, aiming at forces under 0.05 eV/Å. Each method was then made self-consistent at that one structure and spin, from HSE06's orbitals. To show the one k-point's error, which is probably smaller in the hybrids, PBEsol was also run on a 2×2×2 Monkhorst–Pack mesh. The contact term includes VASP's perturbative term for the core's polarisation at N, which VASP finds with a GGA's potential in every method. It leaves out the frozen core's polarisation at Al. The calculation is scalar-relativistic, with no spin–orbit coupling, and so has no g shift and no orbital term. It has no vibrations either. Nuclear spins, moments and abundances are from EasySpin's table, after Stone (IAEA INDC(NDS)-0658 and 0650).", "lab_check": "For nuclei other than transition-metal guests' own, the method passed its check against 73 measured couplings of 45 centres: HSE06's median error in a coupling's size was 7%, with 65 within 30%. DD-PBE0's was 7%, r²SCAN's 10% and PBEsol's 19%. HSE06's median error in 16 measured quadrupole couplings' sizes was 8%, and 58 of 71 centres had the point group of their source's model. Signs weren't checked, and many of the measured values were read from abstracts or from others' tables. Another 8 measured centres have no finished calculation.", "known_error": "In tests in HSE06 on a few centres, the largest coupling of the atom with the most spin changed by up to 7% in a cell twice as large (5 centres, in SiC, AlN, Si₃N₄ and HfO₂), by up to 3% with a higher cutoff and finer grids (9 centres), and by under 1% when relaxed further (10). In the first two of those tests, weaker couplings changed by up to 11% and 6%. All of those were at the Γ point. For five more centres in smaller cells of InGaZnO₄, In₂O₃ and ZnO, three of them at a mean-value point, the higher cutoff and finer grids changed none by over 4%. In narrower gaps the spin reaches further, and the errors are larger: for Se⁺ in Si, in PBEsol, 512 sites on a mesh changed the nearest Si's coupling by about 20%, and a weaker one by over a factor of two. Each PAW file was tested on a few small radicals or free ions, against all-electron X2C in PySCF in the same functional, with the coupling's operator by our own code. Each isotope below has VASP's error in a for the worst test with s-like spin, and for the worst with pure p or d spin, whose a comes from polarisation alone, where there was such a test. Those errors are percentages of the all-electron HSE06 value, and a positive one lies on the side away from zero. With p or d spin, much of r²SCAN's and PBEsol's difference from HSE06 in a is this error in the core's treatment, so b and the atoms' spins compare the functionals more fairly. The field gradients weren't tested in that way. Quadrupole couplings of B, Zn, Ga, Ge and In may be somewhat off. Searching 61 defects again, with three times the random moves, found a lower state at 7 of their 183 stable charges (4%).", "definitions": "Couplings are for H = S·A·I, with the state's whole spin S, and include the sign of the isotope's magnetic moment. The isotropic part a is the contact term. The axial part b is half of the dipolar principal value of largest size, so an axial tensor has a + 2b along its axis and a − b across it. At g = 2, 28.0 MHz splits a line by 1 mT. Vzz is the electric field gradient's principal value of largest size, and η is |Vxx − Vyy|/|Vzz|. In the methods other than HSE06, b and Vzz are from the principal values whose axes lie nearest to HSE06's. An atom's spin is the net spin, in electrons, of all the space that is nearer to it than to any other atom, so a vacancy's is shared among its neighbours. The parts by angular momentum are those within its PAW sphere, which misses much of a diffuse orbital and can take in some of a neighbour's. Places are in Å from the defect's middle. They and the axes are in the Cartesian frame of the primitive cell below. A small v is a vacancy.", "notes": ["In the search this charge was never the lowest, at any Fermi level in the gap, so it would be seen only out of equilibrium, as after light or irradiation.", "The quadrupole coupling of Al may be somewhat too small, through its PAW file."], "structure_in_HSE06": {"in_words": "One H lies between the sites, with 2 Al at 1.76 to 1.79 Å. A 4-fold site of N is empty, 0.64 Å from the H.", "atoms_as_element_x_y_z_spin": ["H 0.02 -0.24 -0.20 0.20", "Al -0.02 -1.71 0.77 0.01", "Al -0.02 0.16 -1.94 0.02", "Al 1.56 1.25 0.88 0.22", "Al -1.61 1.26 0.88 0.24", "N -0.02 -1.63 -2.36 0.03"]}, "spin_on_all_atoms_by_element": {"HSE06": {"Al": 0.55, "H": 0.2, "N": 0.25}, "DD-PBE0": {"Al": 0.55, "H": 0.2, "N": 0.25}, "r²SCAN": {"Al": 0.55, "H": 0.19, "N": 0.26}, "PBEsol": {"Al": 0.55, "H": 0.19, "N": 0.26}, "PBEsol on the mesh": {"Al": 0.54, "H": 0.19, "N": 0.27}}, "isotopes": {"¹H": {"I": "1/2", "γ/2π_MHz/T": 42.577, "natural_abundance_percent": 99.9885, "tests_on_radicals": {"with s-like spin": {"all_electron_a_in_HSE06_MHz": 1440, "VASP's_error_percent": {"HSE06": 0, "r²SCAN": 1, "PBEsol": 0}}}}, "²⁷Al": {"I": "5/2", "γ/2π_MHz/T": 11.103, "Q_barn": 0.1466, "natural_abundance_percent": 100.0, "tests_on_radicals": {"with s-like spin": {"all_electron_a_in_HSE06_MHz": 640, "VASP's_error_percent": {"HSE06": -1, "r²SCAN": -5, "PBEsol": 0}}, "with pure p spin": {"all_electron_a_in_HSE06_MHz": -118, "VASP's_error_percent": {"HSE06": 4, "r²SCAN": 11, "PBEsol": -4}}, "VASP's_error_in_b_in_HSE06_percent": 0}}, "¹⁴N": {"I": "1", "γ/2π_MHz/T": 3.078, "Q_barn": 0.02044, "natural_abundance_percent": 99.632, "tests_on_radicals": {"with s-like spin": {"all_electron_a_in_HSE06_MHz": 127, "VASP's_error_percent": {"HSE06": 2, "r²SCAN": 13, "PBEsol": 5}}, "with pure p spin": {"all_electron_a_in_HSE06_MHz": 26.2, "VASP's_error_percent": {"HSE06": 6, "r²SCAN": 67, "PBEsol": 22}}, "VASP's_error_in_b_in_HSE06_percent": 3}}}, "about_the_shells": "No symmetry was imposed on the runs. The approximate point group has those of the crystal's operations that keep the nearby atoms within 0.07 Å (0.2 Å in a flexible network, if its bonds match), and the main spins and their couplings within 15%, in HSE06 or on a mesh if one was run. Spins and tensors are averaged over it, since the supercell and its k-point often have less symmetry than the defect. Where they split like nuclei by more than that, the group found is too low. A shell is the nuclei of one element that lie about as far from the defect's middle and whose principal values match within about 5% of the largest, by symmetry or by chance. Its values are their mean, and its place, neighbours and axis are those of one of them. Only the defect's own atoms, those with the most spin and the most strongly coupled are given, and none that lies nearly as close to the defect's image in the next cell. The values are for one frozen structure, whose spin can be gathered on fewer atoms than ESR finds. A real centre that hops or tunnels between like distortions shows their average, and one on another of the host's sites may differ.", "shells": [{"nucleus": "¹H", "count": 1, "role": "the defect's own", "place_Å": "0.02 -0.24 -0.20", "from_the_nearest_atom_with_the_most_spin_Å": 2.47, "neighbours": "2 Al at 1.76 to 1.79 Å", "spin_on_each_atom": {"HSE06": 0.197, "DD-PBE0": 0.196, "r²SCAN": 0.194, "PBEsol": 0.191, "PBEsol on the mesh": 0.191}, "spin_in_its_sphere_in_HSE06": {"s": 0.033, "p": 0.004}, "isotropic_a_MHz": {"HSE06": 132, "DD-PBE0": 132, "r²SCAN": 147, "PBEsol": 130, "PBEsol on the mesh": 124}, "axial_b_MHz": {"HSE06": 9.12, "DD-PBE0": 9.07, "r²SCAN": 9.35, "PBEsol": 8.21, "PBEsol on the mesh": 8.34}, "principal_values_in_HSE06_MHz": [150, 124, 121], "axis_of_b_in_HSE06": "-0.03 0.77 0.64"}, {"nucleus": "²⁷Al", "count": 1, "role": "the one with the most spin in HSE06", "place_Å": "-1.61 1.26 0.88", "neighbours": "3 N at 1.85 to 1.89 Å", "spin_on_each_atom": {"HSE06": 0.238, "DD-PBE0": 0.237, "r²SCAN": 0.24, "PBEsol": 0.224, "PBEsol on the mesh": 0.225}, "spin_in_its_sphere_in_HSE06": {"s": 0.027, "p": 0.054, "d": 0.01}, "isotropic_a_MHz": {"HSE06": 240, "DD-PBE0": 240, "r²SCAN": 258, "PBEsol": 243, "PBEsol on the mesh": 241}, "axial_b_MHz": {"HSE06": 22.7, "DD-PBE0": 22.6, "r²SCAN": 22.6, "PBEsol": 21.3, "PBEsol on the mesh": 21.7}, "principal_values_in_HSE06_MHz": [285, 218, 216], "axis_of_b_in_HSE06": "0.92 -0.33 -0.21", "quadrupole_coupling_eQVzz/h_MHz": {"HSE06": 14.9, "DD-PBE0": 14.9, "r²SCAN": 14.1, "PBEsol": 14.4, "PBEsol on the mesh": 14.3}, "η_in_HSE06": 0.28}, {"nucleus": "²⁷Al", "count": 1, "place_Å": "1.56 1.25 0.88", "from_the_nearest_atom_with_the_most_spin_Å": 3.17, "neighbours": "3 N at 1.85 to 1.89 Å", "spin_on_each_atom": {"HSE06": 0.22, "DD-PBE0": 0.219, "r²SCAN": 0.221, "PBEsol": 0.207, "PBEsol on the mesh": 0.207}, "spin_in_its_sphere_in_HSE06": {"s": 0.024, "p": 0.049, "d": 0.01}, "isotropic_a_MHz": {"HSE06": 216, "DD-PBE0": 216, "r²SCAN": 233, "PBEsol": 222, "PBEsol on the mesh": 217}, "axial_b_MHz": {"HSE06": 20.7, "DD-PBE0": 20.7, "r²SCAN": 20.7, "PBEsol": 19.5, "PBEsol on the mesh": 19.8}, "principal_values_in_HSE06_MHz": [258, 196, 195], "axis_of_b_in_HSE06": "0.93 0.32 0.20", "quadrupole_coupling_eQVzz/h_MHz": {"HSE06": 15.6, "DD-PBE0": 15.6, "r²SCAN": 14.8, "PBEsol": 15.0, "PBEsol on the mesh": 15.0}, "η_in_HSE06": 0.26}, {"nucleus": "²⁷Al", "count": 1, "place_Å": "-0.02 0.16 -1.94", "from_the_nearest_atom_with_the_most_spin_Å": 3.43, "neighbours": "1 H at 1.79 Å and 3 N at 1.84 to 1.85 Å", "spin_on_each_atom": {"HSE06": 0.017, "DD-PBE0": 0.017, "r²SCAN": 0.016, "PBEsol": 0.019, "PBEsol on the mesh": 0.019}, "spin_in_its_sphere_in_HSE06": {"s": 0.003, "p": 0.008, "d": 0.005}, "isotropic_a_MHz": {"HSE06": 30.1, "DD-PBE0": 30.5, "r²SCAN": 32.6, "PBEsol": 34.3, "PBEsol on the mesh": 35.8}, "axial_b_MHz": {"HSE06": 4.07, "DD-PBE0": 4.09, "r²SCAN": 4.11, "PBEsol": 4.26, "PBEsol on the mesh": 4.07}, "principal_values_in_HSE06_MHz": [38.3, 26.2, 25.9], "axis_of_b_in_HSE06": "0.03 -0.22 0.98", "quadrupole_coupling_eQVzz/h_MHz": {"HSE06": 19.5, "DD-PBE0": 19.5, "r²SCAN": 18.6, "PBEsol": 18.4, "PBEsol on the mesh": 18.4}, "η_in_HSE06": 0.18}, {"nucleus": "²⁷Al", "count": 1, "place_Å": "-0.02 -1.71 0.77", "from_the_nearest_atom_with_the_most_spin_Å": 3.37, "neighbours": "1 H at 1.76 Å and 3 N at 1.84 to 1.88 Å", "spin_on_each_atom": {"HSE06": 0.013, "DD-PBE0": 0.013, "r²SCAN": 0.011, "PBEsol": 0.015, "PBEsol on the mesh": 0.015}, "spin_in_its_sphere_in_HSE06": {"s": 0.002, "p": 0.003, "d": 0.005}, "isotropic_a_MHz": {"HSE06": 20.8, "DD-PBE0": 21.1, "r²SCAN": 21.1, "PBEsol": 23.4, "PBEsol on the mesh": 26.2}, "axial_b_MHz": {"HSE06": 2.51, "DD-PBE0": 2.51, "r²SCAN": 2.61, "PBEsol": 2.43, "PBEsol on the mesh": 2.42}, "principal_values_in_HSE06_MHz": [25.8, 18.3, 18.3], "axis_of_b_in_HSE06": "-0.02 -0.59 0.81", "quadrupole_coupling_eQVzz/h_MHz": {"HSE06": 16.9, "DD-PBE0": 16.9, "r²SCAN": 16.1, "PBEsol": 16.2, "PBEsol on the mesh": 16.1}, "η_in_HSE06": 0.33}, {"nucleus": "¹⁴N", "count": 2, "place_Å": "-1.60 1.16 2.74", "from_the_nearest_atom_with_the_most_spin_Å": 1.86, "neighbours": "4 Al at 1.86 to 1.89 Å", "spin_on_each_atom": {"HSE06": 0.05, "DD-PBE0": 0.05, "r²SCAN": 0.051, "PBEsol": 0.05, "PBEsol on the mesh": 0.05}, "spin_in_its_sphere_in_HSE06": {"s": 0.006, "p": 0.029}, "isotropic_a_MHz": {"HSE06": 16.9, "DD-PBE0": 16.9, "r²SCAN": 18.6, "PBEsol": 16.3, "PBEsol on the mesh": 15.2}, "core's_part_of_a_in_HSE06_MHz": -1.93, "axial_b_MHz": {"HSE06": 2.32, "DD-PBE0": 2.33, "r²SCAN": 2.43, "PBEsol": 2.21, "PBEsol on the mesh": 2.25}, "principal_values_in_HSE06_MHz": [21.6, 14.7, 14.5], "axis_of_b_in_HSE06": "-0.59 0.17 0.79", "quadrupole_coupling_eQVzz/h_MHz": {"HSE06": 0.19, "DD-PBE0": 0.19, "r²SCAN": 0.2, "PBEsol": 0.2, "PBEsol on the mesh": 0.19}, "η_in_HSE06": 0.91}, {"nucleus": "¹⁴N", "count": 2, "place_Å": "-1.59 2.98 0.20", "from_the_nearest_atom_with_the_most_spin_Å": 1.85, "neighbours": "4 Al at 1.85 to 1.90 Å", "spin_on_each_atom": {"HSE06": 0.041, "DD-PBE0": 0.042, "r²SCAN": 0.042, "PBEsol": 0.041, "PBEsol on the mesh": 0.041}, "spin_in_its_sphere_in_HSE06": {"s": 0.005, "p": 0.024}, "isotropic_a_MHz": {"HSE06": 14.4, "DD-PBE0": 14.3, "r²SCAN": 15.6, "PBEsol": 13.6, "PBEsol on the mesh": 12.8}, "core's_part_of_a_in_HSE06_MHz": -1.57, "axial_b_MHz": {"HSE06": 1.93, "DD-PBE0": 1.94, "r²SCAN": 2.01, "PBEsol": 1.82, "PBEsol on the mesh": 1.89}, "principal_values_in_HSE06_MHz": [18.2, 12.5, 12.4], "axis_of_b_in_HSE06": "-0.60 0.79 -0.13", "quadrupole_coupling_eQVzz/h_MHz": {"HSE06": 0.15, "DD-PBE0": 0.15, "r²SCAN": 0.17, "PBEsol": 0.17, "PBEsol on the mesh": 0.15}, "η_in_HSE06": 1.0}, {"nucleus": "²⁷Al", "count": 1, "place_Å": "-3.15 3.86 0.80", "from_the_nearest_atom_with_the_most_spin_Å": 3.02, "neighbours": "4 N at 1.88 to 1.90 Å", "spin_on_each_atom": {"HSE06": 0.006, "DD-PBE0": 0.006, "r²SCAN": 0.006, "PBEsol": 0.007, "PBEsol on the mesh": 0.007}, "spin_in_its_sphere_in_HSE06": {"s": 0.002, "p": 0.002, "d": 0.001}, "isotropic_a_MHz": {"HSE06": 15.4, "DD-PBE0": 15.6, "r²SCAN": 16.4, "PBEsol": 17.4, "PBEsol on the mesh": 17.0}, "axial_b_MHz": {"HSE06": 1.06, "DD-PBE0": 1.07, "r²SCAN": 1.1, "PBEsol": 1.03, "PBEsol on the mesh": 1.06}, "principal_values_in_HSE06_MHz": [17.6, 14.4, 14.3], "axis_of_b_in_HSE06": "0.83 -0.28 -0.48", "quadrupole_coupling_eQVzz/h_MHz": {"HSE06": -1.97, "DD-PBE0": -1.98, "r²SCAN": -1.93, "PBEsol": -1.94, "PBEsol on the mesh": -1.96}, "η_in_HSE06": 0.78}], "agreement_between_methods": {"about": "Each is against HSE06. The overlap is 1 − Σ|s − s′|/Σ(|s| + |s′|) over all atoms, and is 1 where their spins are the same. The counts and the mean are over the shells above that have a principal value of 5 MHz or more in HSE06, and the mean is of the changes' sizes, in the principal value whose axis lies nearest to that of HSE06's largest. DD-PBE0 has nearly HSE06's share of exact exchange in this host, so their agreement is little test.", "DD-PBE0": {"overlap_of_the_atoms'_spins": 1.0, "shells_with_the_same_sign_of_a": "8 of 8", "same_strongest_shell": true, "mean_change_in_the_largest_principal_value_percent": 0}, "r²SCAN": {"overlap_of_the_atoms'_spins": 0.99, "shells_with_the_same_sign_of_a": "8 of 8", "same_strongest_shell": true, "mean_change_in_the_largest_principal_value_percent": 7}, "PBEsol": {"overlap_of_the_atoms'_spins": 0.97, "shells_with_the_same_sign_of_a": "8 of 8", "same_strongest_shell": true, "mean_change_in_the_largest_principal_value_percent": 6}}, "host_crystal": {"space_group": "P6_3mc", "primitive_cell_Å": ["3.1071 0.0000 0.0000", "-1.5536 2.6908 0.0000", "0.0000 0.0000 4.9789"], "supercell_matrix": [[-4, 0, 0], [1, -2, 2], [2, 5, 0]], "nearest_image_Å": 12.4}, "run_times": ["a rough start in PBEsol or PBEsol+U, an HSE06 relaxation, and the couplings in HSE06 and then in the three other methods, and in PBEsol on a mesh, in VASP (160 atoms): 2,326 s on 16 vCPUs (AMD EPYC)."]}